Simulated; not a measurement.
{"formula": "RuP4", "space_group": "P-1", "property": "relaxed structure and ground state", "method": {"name": "r²SCAN", "program": "ABINIT 10.8.3", "in_general": "The crystal is relaxed with density functional theory in ABINIT, a plane-wave PAW code, using r²SCAN, a meta-GGA functional, with spin. DFT starts from a learned potential's guess (PET-MAD or PET-OMat) where that lies near the starting structure, and from the starting structure too where the guess goes far. A few collinear magnetic orders are tried wherever a moment survives, and the relaxation keeps the starting symmetry unless such an order lowers it. All this is at 0 K, for perfectly ordered crystals, without zero-point energy, spin–orbit coupling, a Hubbard U or long-range dispersion forces. ABINIT's PAW files are the JTH set, which was made with PBE."}, "values": {"volume_Å3_per_atom": 15.66, "density_g_per_cm3": 4.77, "formation_energy_eV_per_atom": -0.522, "band_gap_eV": 1.31, "least_direct_gap_eV": 1.5, "magnetic_order": "none"}, "structure": {"cell": {"a": 4.738, "b": 7.177, "c": 7.554, "alpha": 111.09, "beta": 90.39, "gamma": 100.52}, "sites": [["Ru", "1a", 0, 0, 0], ["Ru", "2i", 0.0586, 0.6264, 0.3291], ["P", "2i", 0.1791, 0.1616, 0.7849], ["P", "2i", 0.2064, 0.7042, 0.876], ["P", "2i", 0.2734, 0.4271, 0.4507], ["P", "2i", 0.341, 0.9143, 0.5626], ["P", "2i", 0.3914, 0.1693, 0.2319], ["P", "2i", 0.4017, 0.6317, 0.0991]], "relaxed_in": "r²SCAN", "starting_structure": "a measured one from the Crystallography Open Database", "before_relaxation": {"space_group": "P-1", "cell": {"a": 4.713, "b": 7.145, "c": 7.519, "alpha": 111.08, "beta": 90.35, "gamma": 100.48}, "sites": [["Ru", "1a", 0, 0, 0], ["Ru", "2i", 0.0583, 0.6206, 0.3286], ["P", "2i", 0.178, 0.1622, 0.7852], ["P", "2i", 0.2048, 0.7039, 0.8751], ["P", "2i", 0.2729, 0.4271, 0.4511], ["P", "2i", 0.3405, 0.9144, 0.563], ["P", "2i", 0.3914, 0.1679, 0.2315], ["P", "2i", 0.4021, 0.6317, 0.099]]}}, "measured": ["Measured at an unlisted temperature: a = 4.713 Å, b = 7.145 Å, c = 7.519 Å, α = 111.08°, β = 90.35° and γ = 100.48° (Braun and Jeitschko, Zeitschrift für anorganische und allgemeine Chemie 445, 157, 1978; COD 1534314). The relaxed volume is 1.4% larger. In the measured cell, the relaxed fractional coordinates put every atom within 0.04 Å of its measured place."], "notes_on_the_results": {"notes": ["Relaxed RuP₄: space group P-1, 15 atoms in the primitive cell, 15.66 Å³ per atom, 4.77 g/cm³", "Neighbours: Ru1 and Ru2 have 6 P at 2.32 to 2.42 Å [RuP₆ octahedron, angles 78 to 99°]. P1, P2 and P3 have 2 P at 2.16 to 2.25 Å and 2 Ru at 2.32 to 2.42 Å. P4, P5 and P6 have 3 P at 2.16 to 2.30 Å and 1 Ru at 2.35 to 2.39 Å. The shortest Ru–Ru distance is 3.65 Å.", "Formation energy: −0.522 eV per atom, from hcp Ru (space group P6_3/mmc) and black P (space group Cmce; measured enthalpies usually start from red P or else from white P, which lies higher).", "Magnetism: no moments survive from a start with parallel spins.", "Band gap (r²SCAN): 1.31 eV, indirect, from a point near k = (−0.25, 0.38, 0.25) to a point near k = (−0.18, 0.06, 0.38). At their nearest, the two edges' k-points lie 0.28 Å⁻¹ apart. The least direct gap is 1.50 eV, at a point near k = (−0.22, 0.29, 0.22). Here k is in the reciprocal axes of the conventional cell."]}, "run_times": {"this_calculation": ["ABINIT, r²SCAN single point, 2 runs (15 atoms): 3.8 min (24 k-points, spin-polarised, light settings) and 5.5 min (96 k-points) on 16 vCPUs (AMD EPYC).", "The learned potential PET-OMat, finite-difference Hessian to precondition DFT's relaxation, 2 runs (15 atoms): 12 to 17 s each on 4 vCPUs (AMD EPYC).", "ABINIT, r²SCAN relaxation, 2 runs (15 atoms): 4.3 min (24 k-points, 3 steps) and 7.8 min (96 k-points, 2 steps) on 16 vCPUs (AMD EPYC).", "ABINIT, r²SCAN single point with band energies (15 atoms, 45 k-points, bands at 285 k-points): 10 min on 16 vCPUs (AMD EPYC).", "Together these used 8.5 vCPU-hours."]}}